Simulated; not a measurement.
{"formula": "Ti4Co7Ge6", "space_group": "Im-3m", "property": "magnetic ordering temperature, exchange couplings and magnons", "method": {"name": "r²SCAN linear response, with a classical Monte Carlo", "program": "The DFT code and UppASD 6.0.2"}, "notes": ["The spins are turned slightly, with all the electrons free to relax, and the energy is mapped on E = −Σ J e·e over pairs of unit vectors, so a positive J favours parallel spins.", "The model leaves out anisotropy, which can hold a collinear order against a small gain.", "The Curie–Weiss temperature is much rougher than an ordering temperature, and can have the wrong sign where couplings compete.", "A coupling's neighbours are the number of such pairs that an atom of its first site has, on average.", "An element's sites are numbered as they come in the structure.", "The remaining notes are on the crystal's structure and ground state.", "r²SCAN puts the magnetic metals Cr, Fe and Co too low in energy beside many of their compounds, so one that has been made can seem unstable, most of all where that element is among its competing phases.", "r²SCAN can give a metal moments that are too large, or that the real one lacks, and can choose the wrong order."], "caution": "Some of these results are doubtful; see the notes after them.", "structure": {"cell": {"a": 7.613}, "sites": [["Ti", "8c", 0.25, 0.25, 0.25], ["Co", "2a", 0, 0, 0], ["Co", "12d", 0.25, 0, 0.5], ["Ge", "12e", 0.3117, 0, 0]], "relaxed_in": "r²SCAN", "starting_structure": "a calculated one from the Materials Project"}, "values": {"curie_temperature_K": null, "mean_field_temperature_K": null, "curie_weiss_temperature_K": -384, "model_keeps_the_order": false, "magnon_bandwidth_meV": null, "mean_spins_with_what_they_induce_μB": {"Co2": 0.66}, "chief_couplings": [{"pair": "Co2–Co2", "distance_Å": 2.69, "neighbours": 1.33, "spins": "parallel", "J_meV": -12.6}, {"pair": "Co2–Co2", "distance_Å": 2.69, "neighbours": 2.67, "spins": "opposed", "J_meV": -8.1}, {"pair": "Co2–Co2", "distance_Å": 3.81, "neighbours": 0.667, "spins": "parallel", "J_meV": -4.2}, {"pair": "Co2–Co2", "distance_Å": 3.81, "neighbours": 0.667, "spins": "parallel", "J_meV": -2.7}, {"pair": "Co2–Co2", "distance_Å": 3.81, "neighbours": 0.667, "spins": "parallel", "J_meV": 0.6}, {"pair": "Co2–Co2", "distance_Å": 4.66, "neighbours": 5.33, "spins": "opposed", "J_meV": -6.3}, {"pair": "Co2–Co2", "distance_Å": 4.66, "neighbours": 2.67, "spins": "parallel", "J_meV": -3.4}, {"pair": "Co2–Co2", "distance_Å": 5.38, "neighbours": 1.33, "spins": "parallel", "J_meV": -2.9}, {"pair": "Co2–Co2", "distance_Å": 5.38, "neighbours": 2.67, "spins": "parallel", "J_meV": 2.8}, {"pair": "Co2–Co2", "distance_Å": 6.02, "neighbours": 2.67, "spins": "opposed", "J_meV": 0.8}, {"pair": "Co2–Co2", "distance_Å": 6.02, "neighbours": 2.67, "spins": "parallel", "J_meV": -0.8}, {"pair": "Co2–Co2", "distance_Å": 6.02, "neighbours": 2.67, "spins": "opposed", "J_meV": -0.3}, {"pair": "Co2–Co2", "distance_Å": 7.12, "neighbours": 5.33, "spins": "opposed", "J_meV": -1.0}, {"pair": "Co2–Co2", "distance_Å": 7.12, "neighbours": 5.33, "spins": "opposed", "J_meV": -0.6}, {"pair": "Co2–Co2", "distance_Å": 7.12, "neighbours": 5.33, "spins": "parallel", "J_meV": 0.1}, {"pair": "Co2–Co2", "distance_Å": 7.61, "neighbours": 2, "spins": "parallel", "J_meV": -1.1}, {"pair": "Co2–Co2", "distance_Å": 7.61, "neighbours": 1.33, "spins": "parallel", "J_meV": -0.6}, {"pair": "Co2–Co2", "distance_Å": 7.61, "neighbours": 2.67, "spins": "parallel", "J_meV": -0.1}]}, "ground_state": {"method": "r²SCAN", "program": "dft", "energy_above_hull_meV_per_atom": 30, "magnetic_order": "ferrimagnetic"}, "notes_on_the_results": {"notes": ["In this calculation it is a metal.", "All of one atom's couplings add up to: Co2 +28.7 meV. In such a sum each counts as positive where it favours this order. The model fades them out between 12 and 24 Å, and each sum is of the faded ones, though the chief couplings are given whole. Pairs that the crystal's symmetry relates have different couplings in this order, which no Heisenberg model on a rigid lattice would give. One cause may be that the order strains the cell, so that the pairs' lengths differ from those listed by up to 0.03 Å. The couplings are therefore averaged, and then add up to: Co2 +24.6 meV. In the model, parallel spins lie 63 meV per spin above this order, with the structure held.", "Cooled in UppASD, the model ends in a spiral or canted state, 7.8 meV per spin below this order. That gain is 38.9% of the cooled state's energy. In that state the Co2–Co2 pairs at 2.69 Å that are parallel in this order have a mean cosine of −0.50, and the Co2–Co2 pairs at 4.66 Å that are parallel in this order have a mean cosine of −0.50. That is for the averaged couplings. With those that were calculated, a small turn lowers this order's energy markedly, so a canted state or another order may lie lower.", "In a classical Monte Carlo (UppASD) the cooled state orders at 89 K, against 156 K in mean field. Since that state isn't the collinear order that was calculated, neither of its temperatures is given as a value. Couplings from small turns may not hold so far from the calculated order, so they suggest only that turning some spins would lower it. Moments this small change their size as they turn, which the model leaves out, so the temperatures may be wrong by a factor of two or more. In a ferrimagnet the Curie–Weiss temperature describes only the susceptibility far above the transition, and says little about the transition itself.", "The response is on a k-mesh of 500 points, with a smearing of 0.1 eV.", "A metal's distant couplings converge slowly. In our test on 142 metals of up to 16 atoms, by the force theorem, a k-mesh 1.5 times as fine, with the couplings faded out by 36 Å, changed the mean-field temperature by a median 1%. It changed those stiffnesses and magnon speeds that we would give as values by a median 3%, and one in ten by over 14%, and it reversed the order's stability against small turns in 9 of the metals.", "The remaining notes are on the crystal's structure and ground state.", "In its magnetic order, a distortion strains the crystal by up to 0.3% and shifts atoms by up to 0.02 Å, which is averaged out in the structure that is given."]}, "run_times": {"this_property": ["r²SCAN single point (17 atoms, 4×4×4 k-mesh, spin-polarised, light settings): 25 s on 4 vCPUs (AMD EPYC).", "r²SCAN single point with exchange couplings (17 atoms, 500 k-points, spin-polarised): 15 min on 60 vCPUs (Intel Xeon).", "UppASD, classical Heisenberg Monte Carlo temperature scan with the model's ground state (6 spins and 4,704 couplings per cell, supercells of some thousands of spins): 5.6 min on 4 vCPUs (AMD EPYC).", "Together these used 15 vCPU-hours."]}}